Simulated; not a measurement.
{"formula": "CaAg2RhF8", "space_group": "P2/m", "property": "relaxed structure and formation energy", "method": {"name": "r²SCAN", "program": "dft", "known_error": "On oxides and halides in our tests, it missed measured formation enthalpies by 0.07 eV per atom and volumes by 1% on average. Its competing phases and elements may have used one too. Put on one zero, their energies agreed within 0.13 meV per atom in nine of ten, but about one magnetic run in fifty ended in another state."}, "notes": ["The hull is built from a list of measured and predicted phases of these elements, in the same method. Most of those were relaxed by a learned potential and then loosely by DFT, which in a few left the potential's cell as it was.", "In our tests the cohesive energies of 22 transition metals missed by 0.4 eV per atom on average, and a compound carries its elements' errors in proportion.", "The states at the Fermi level are averaged over about 0.1 eV.", "A label such as F1 counts that element's sites, in the structure's order.", "The formation energy is relative to fcc Ag, fcc Ca, fcc Rh and F₂ molecules.", "Our list of phases has no other structure of this formula, so none was compared.", "Without a U, r²SCAN can turn an insulating oxide or halide with moments into a metal.", "r²SCAN can give a metal moments that are too large, or that the real one lacks, and can choose the wrong order."], "caution": "Some of these results are doubtful; see the notes after them.", "structure": {"cell": {"a": 4.453, "b": 6.952, "c": 5.452, "beta": 96.82}, "sites": [["Ag", "2i", 0, 0.2568, 0], ["Ca", "1g", 0.5, 0, 0.5], ["Rh", "1h", 0.5, 0.5, 0.5], ["F", "2m", 0.063, 0, 0.2524], ["F", "2n", 0.1187, 0.5, 0.2815], ["F", "4o", 0.4026, 0.2826, 0.7121]], "relaxed_in": "r²SCAN", "before_relaxation": {"source": "a calculated one from the Alexandria database", "space_group": "P2/m", "cell": {"a": 4.935, "b": 6.972, "c": 5.491, "beta": 94.11}, "sites": [["Ag", "2i", 0, 0.2565, 0], ["Ca", "1g", 0.5, 0, 0.5], ["Rh", "1h", 0.5, 0.5, 0.5], ["F", "2m", 0.1438, 0, 0.2324], ["F", "2n", 0.1818, 0.5, 0.2573], ["F", "4o", 0.3522, 0.282, 0.6893]]}}, "values": {"formation_energy_eV_per_atom": -2.176, "energy_above_hull_meV_per_atom": 42, "cohesive_energy_eV_per_atom": 3.87, "band_gap_eV": 0.0, "states_at_fermi_level_per_eV_per_atom": 0.28, "unenhanced_sommerfeld_coefficient_mJ_per_K2_per_mol_of_atoms": 0.66, "density_g_per_cm3": 5.06, "volume_Å3_per_atom": 13.96, "magnetic_order": "ferromagnetic", "kind_of_order_is_decided_in_this_method": false, "net_moment_μB_per_formula_unit": 1.0, "dimensions_of_bonding": 3, "is_polar": false, "nearest_neighbours_Å": {"Rh–F": 1.95, "Ca–F": 2.23, "Ag–F": 2.25}, "neighbours": {"Ag": "6 F (2 at 2.25, 2 at 2.30 and 2 at 2.53 Å) [2 more F at 2.93 Å]", "Ca": "6 F (2 at 2.23 and 4 at 2.35 Å) [2 more F at 2.98 Å]", "Rh": "6 F (2 at 1.95 and 4 at 1.98 Å) [RhF₆ octahedron, angles 81 to 99°]", "F1": "1 Ca at 2.23 Å and 2 Ag at 2.25 Å", "F2": "1 Rh at 1.95 Å and 2 Ag at 2.30 Å", "F3": "1 Rh at 1.98 Å, 1 Ca at 2.35 Å and 1 Ag at 2.53 Å"}, "shortest_distances_of_other_pairs_Å": {"Ag–Ag": 3.38, "Ca–Rh": 3.48, "Ag–Rh": 3.72, "Ag–Ca": 3.76}, "lowest_mixture_of_other_formulas": [{"formula": "Ag2RhF6", "space_group": "P4_2/mnm", "share_of_atoms": 0.75, "formation_energy_eV_per_atom": -1.543, "structure_is_from": "OQMD"}, {"formula": "CaF2", "space_group": "Fm-3m", "share_of_atoms": 0.25, "formation_energy_eV_per_atom": -4.245, "structure_is_from": "the Materials Project"}], "energy_above_that_mixture_meV_per_atom": 42}, "notes_on_the_results": {"notes": ["DFT reaches this structure both by itself and after a learned potential has taken the relaxation's first steps. No distortion of lower symmetry was looked for, except any that an order of spins or orbitals brings, so the crystal may be unstable against one.", "Through its 6 F, Ag shares edges with 2 Ag, and corners with 4 Ca and 4 Rh. Through its 6 F, Ca shares edges with 2 Rh, and corners with 8 Ag. Through its 6 F, Rh shares edges with 2 Ca, and corners with 8 Ag.", "The magnetic order is undecided, since the lowest states are too close to rank with confidence.", "Its Fermi level lies about 0.4 eV below a gap of about 1.9 eV, with 1 hole between them for every 12 atoms."]}, "run_times": {"relaxation_and_ground_state": ["The learned potential PET-MAD, first guess at the structure, which DFT may not use (12 atoms): 17 s on 4 vCPUs (AMD EPYC).", "r²SCAN single point, 3 runs (12 atoms): from 13 s (60 k-points, spin-polarised) to 14 s (168 k-points, light settings) on 4 vCPUs (AMD EPYC), summing to 40 s.", "r²SCAN single point, 30 runs (spin-polarised, light settings): from 9 s (12 atoms, 144 k-points) to 28 s (24 atoms, 90 k-points) on 16 vCPUs (AMD EPYC), summing to 7.7 min.", "r²SCAN relaxation, 9 runs (spin-polarised): from 13 s (12 atoms, 90 k-points, 2 steps) to 90 s (24 atoms, 288 k-points, 6 steps) on 16 vCPUs (AMD EPYC), summing to 6.2 min.", "r²SCAN single point with band energies, 2 runs (12 atoms, 576 k-points, spin-polarised): 25 s (bands at 62 k-points) and 46 s (bands at 386 k-points) on 16 vCPUs (AMD EPYC).", "Together these used 4.1 vCPU-hours."]}}